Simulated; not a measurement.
{"formula": "SrMg6Ag4", "space_group": "P-6m2", "property": "optical response and colour of a metal", "method": {"name": "r²SCAN", "program": "dft", "known_error": "In our tests on 21 metals, its reflectance near 633 nm missed the measured one by 4 percentage points in the median, but by 19 to 28 in copper, TiN and AuAl₂, and in an earlier test by 38 in VN."}, "notes": ["The spectrum is that of independent particles, without local fields or spin–orbit coupling. The free electrons' damping isn't calculated, but taken as 0.1 eV. The transitions between bands are smeared by 0.1 eV, and their lifetimes, which would smooth peaks and dips, are left out.", "A reflectance is a flat surface's at normal incidence, and the colour is that of its mirror reflection in daylight. They and ε are means over polarisations. The film is free-standing and has that mean ε, and the sunlight is AM1.5G. The sphere is far smaller than the wavelength, and a value for a range is a mean over photon energy.", "r²SCAN puts the filled d bands of Ag too high, so any transitions from them begin too low, in a true metal by some tenths of an eV.", "The lowest plasmon is taken as the first energy at which ε₁ rises through zero with an ε₂ under 2, or under 5 if that zero is sharp. The strongest peak of energy loss can lie far higher. Over 8 eV ε₁ often grazes zero, so the plasmon can be many eV wide, and another zero could have counted. Its energy hasn't been tested against measurement."], "structure": {"cell": {"a": 7.889, "c": 4.513}, "sites": [["Sr", "1a", 0, 0, 0], ["Mg", "3j", 0.5331, 0.4669, 0], ["Mg", "3k", 0.2031, 0.7969, 0.5], ["Ag", "1c", "1/3", "2/3", 0], ["Ag", "3k", 0.7926, 0.2074, 0.5]], "relaxed_in": "r²SCAN", "starting_structure": "a calculated one from the Alexandria database"}, "values": {"unscreened_plasma_energy_of_free_electrons_eV": 5.37, "least_unscreened_plasma_energy_over_polarisations_eV": 4.64, "polarisation_of_plasmon_and_onset": "along c", "lowest_plasmon_eV": 8.4, "interband_onset_eV": null, "reflectance_percent": {"450 nm": 70, "550 nm": 80, "633 nm": 84, "650 nm": 85}, "permittivity_at_633_nm": {"ε1": -17, "ε2": 7.2}, "interband_ε2": {"0.5 eV": 135, "0.75 eV": 63, "1 eV": 30, "1.25 eV": 19, "1.5 eV": 12, "2 eV": 6.6, "3 eV": 4.9, "5 eV": 2.3}, "plasmonic_quality_−ε1/ε2_at_633_nm": 2.3, "colour_CIELAB": {"L*": 92, "a*": -1, "b*": 8, "C*": 8}, "sunlight_absorbed_by_an_opaque_piece_percent": 17, "daylight_through_a_10_nm_film_percent": 41, "width_of_hyperbolic_range_eV": 0.0, "absorption_of_a_small_sphere_in_water_um2_per_um3": {"400 to 700 nm": 24, "700 to 1350 nm": 1.8}, "mean_interband_ε2_from_800_to_2500_nm": 44}, "ground_state": {"method": "r²SCAN", "program": "dft", "energy_above_hull_meV_per_atom": 33, "magnetic_order": "none"}, "notes_on_the_results": {"notes": ["The free electrons' plasma energy is 5.37 eV (4.6 across c and 6.6 along c). The plasmon is given for light polarised along c, where the crystal conducts best. With the transitions between bands, the lowest plasmon lies at 8.40 eV, where that polarisation's ε₁ rises through zero and ε₂, with the free electrons' part, is 0.98.", "For light polarised along c, the ε₂ of the transitions between bands is already over 1 at 0.3 eV, the lowest energy that is looked at, so no onset is given. A clear window, in which it stays under 1 just above the plasmon, is looked for only where the plasmon lies under 5 eV.", "At 633 nm, depending on the polarisation, it reflects 81% across c and 89% along c, a contrast of 8 points.", "Between 0.5 and 5 eV, a small sphere of it in water absorbs with its most prominent peak at 4.43 eV, where its cross-section for each volume is 193 μm² per μm³ and ε is −2.9 + 2.2i. The sphere's plasmon needs ε₁ near −3.5 and a small ε₂."]}, "run_times": {"this_property": ["r²SCAN single point with independent-particle optics (11 atoms, 360 k-points, 151 bands, k·p interpolation between the k-points): 95 s on 4 vCPUs (AMD EPYC)."]}}